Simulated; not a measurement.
{"formula": "Rb3TlSb2", "space_group": "Ibam", "property": "Mössbauer parameters", "of": {"nucleus": "121Sb"}, "method": {"name": "r²SCAN+rVV10", "program": "dft", "known_error": "In our tests its isomer shifts missed 16 measured ones by 0.5 mm/s on average, and its quadrupole couplings missed 83 measured ones of various elements, three of them Sb's, by 10% in the median."}, "notes": ["The parameters are for atoms at rest. Velocities are for the γ ray of 37.13 keV. The coupling is eQVzz, for the ground level's tabulated quadrupole moment Q of −543 mb (Stone, IAEA, INDC(NDS)-0833, 2021).", "The isomer shift is against InSb, from the density at the nucleus by a straight line that is fitted to the measured shifts of 16 sites. In our tests that line put InSb itself at +0.47 mm/s, and not at zero. How well it ranks similar crystals hasn't been tested.", "Spin–orbit coupling is left out, which can move the gradients at and beside Tl and Sb. In our tests it moved some heavy elements' by next to nothing, and Bi's in Bi₂Se₃ by over half.", "The remaining notes are on the crystal's structure and ground state.", "Without spin–orbit coupling, a narrow gap in r²SCAN+rVV10 of a compound of Sb, Te, Hg or Tl can be too wide as well as too narrow.", "With spin–orbit coupling a gap in r²SCAN+rVV10 is usually too narrow, so it needn't be nearer the real one than the gap without."], "values": {"sites": {"Sb": {"isomer_shift_mm_per_s": 0.03, "quadrupole_coupling_mm_per_s": 13.96, "Vzz_1e21_V_per_m2": -31.8, "asymmetry": 0.23, "Vzz_axis": "at 89° to its shortest bond (to Tl)"}}}, "structure": {"cell": {"a": 8.638, "b": 15.672, "c": 7.676}, "sites": [["Rb", "4a", 0, 0, 0.25], ["Rb", "8j", 0.2054, 0.329, 0], ["Tl", "4b", 0.5, 0, 0.25], ["Sb", "8j", 0.193, 0.6, 0]], "relaxed_in": "r²SCAN+rVV10", "starting_structure": "a calculated one from the Alexandria database"}, "ground_state": {"method": "r²SCAN+rVV10", "program": "dft", "energy_above_hull_meV_per_atom": 28, "magnetic_order": "none"}, "notes_on_the_results": {"notes": ["By Löwdin's projections, Sb's valence shell holds 1.67 s and 4.14 p electrons, of which the p orbital along the axis of Vzz holds 1.68 electrons, and the two across it 1.23 each on average. These counts move charge from anions to cations, so they compare only between sites with like neighbours, and to about 0.03 electron. In our tests such counts followed large changes of a gradient, but not always those of about 10%. In a few test crystals an s electron was worth about −19 mm/s of shift, and a p electron +1."]}, "run_times": {"this_property": ["r²SCAN+rVV10 single point with electric field gradients (12 atoms, 75 k-points): 49 s on 4 vCPUs (Intel Xeon).", "r²SCAN+rVV10 single point (12 atoms, 75 k-points): 63 s on 4 vCPUs (Intel Xeon).", "Together these used 7.5 vCPU-minutes."]}}